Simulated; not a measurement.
{"formula": "CaY2Te2Se2", "space_group": "P2/m", "property": "relaxed structure and formation energy", "method": {"name": "r²SCAN+rVV10", "program": "dft", "known_error": "On compounds with a large volume per atom in our tests, it missed measured formation enthalpies by 0.06 eV per atom and volumes by 1.7% on average. Its competing phases and elements may have used any of our builds. Put on one zero, their energies agreed within 0.13 meV per atom in nine of ten, but about one magnetic run in fifty ended in another state."}, "notes": ["A learned potential took the relaxation's first steps, and DFT finished it. No distortion of lower symmetry was looked for, except any that an order of spins or orbitals brings, so the crystal may be unstable against one.", "The values with spin–orbit coupling rest on a further run, with no atom moved. All the others leave it out.", "The hull is built from a list of measured and predicted phases of these elements, in the same method. Most of those were relaxed by a learned potential and then loosely by DFT, which in a few left the potential's cell as it was.", "In our tests the cohesive energies of 22 transition metals missed by 0.4 eV per atom on average, and a compound carries its elements' errors in proportion.", "A label such as Y1 counts that element's sites, in the structure's order.", "Our list of phases has no other structure of this formula, so none was compared.", "The gap in r²SCAN+rVV10 is typically 20 to 30% too narrow, by our tests.", "With spin–orbit coupling a gap in r²SCAN+rVV10 is usually too narrow, so it needn't be nearer the real one than the gap without."], "values": {"formation_energy_eV_per_atom": -1.972, "energy_above_hull_meV_per_atom": 23, "cohesive_energy_eV_per_atom": 5.02, "band_gap_eV": 1.33, "gap_is_direct": true, "least_direct_gap_eV": 1.33, "density_g_per_cm3": 4.79, "volume_Å3_per_atom": 31.22, "magnetic_order": "none", "formation_energy_with_spin_orbit_eV_per_atom": -1.967, "band_gap_with_spin_orbit_eV": 1.11, "least_direct_gap_with_spin_orbit_eV": 1.11, "dimensions_of_bonding": 3, "is_polar": false, "nearest_neighbours_Å": {"Y–Se": 2.81, "Ca–Se": 2.88, "Y–Te": 3.08}, "neighbours": {"Ca": "2 Se at 2.88 Å (180° apart) and 4 Te at 3.17 Å [CaSe₂Te₄ octahedron, angles 85 to 95°]", "Y1": "4 Se at 2.88 Å and 2 Te at 3.11 Å [YSe₄Te₂ octahedron, angles 84 to 96°]", "Y2": "2 Se at 2.81 Å and 4 Te at 3.08 Å [YSe₂Te₄ octahedron]", "Te": "3 Y (2 at 3.08 and 1 at 3.11 Å) and 2 Ca at 3.17 Å", "Se": "3 Y (1 at 2.81 and 2 at 2.88 Å) and 1 Ca at 2.88 Å"}, "lowest_mixture_of_other_formulas": [{"formula": "Y2Se3", "space_group": "Fddd", "share_of_atoms": 0.476, "formation_energy_eV_per_atom": -2.192, "structure_is_from": "the Materials Project"}, {"formula": "CaTe", "space_group": "Fm-3m", "share_of_atoms": 0.286, "formation_energy_eV_per_atom": -1.927, "structure_is_from": "the Materials Project"}, {"formula": "Y2Te3", "space_group": "Fddd", "share_of_atoms": 0.238, "formation_energy_eV_per_atom": -1.685, "structure_is_from": "the Materials Project"}], "energy_above_that_mixture_meV_per_atom": 23}, "structure": {"cell": {"a": 7.185, "b": 4.284, "c": 7.276, "beta": 102.63}, "sites": [["Ca", "1a", 0, 0, 0], ["Y", "1f", 0, 0.5, 0.5], ["Y", "1g", 0.5, 0, 0.5], ["Te", "2n", 0.2821, 0.5, 0.2316], ["Se", "2m", 0.2153, 0, 0.7095]], "relaxed_in": "r²SCAN+rVV10", "before_relaxation": {"source": "a calculated one, made by putting other elements into a structure from the Materials Project or the Crystallography Open Database and relaxing it with the learned potential PET-OMat", "space_group": "P2/m", "cell": {"a": 7.233, "b": 4.313, "c": 7.374, "beta": 102.45}, "sites": [["Ca", "1a", 0, 0, 0], ["Y", "1f", 0, 0.5, 0.5], ["Y", "1g", 0.5, 0, 0.5], ["Te", "2n", 0.2821, 0.5, 0.235], ["Se", "2m", 0.2144, 0, 0.7077]]}}, "notes_on_the_results": {"notes": ["Through its 4 Te and 2 Se, Ca shares edges with 2 Ca and 6 Y, and corners with 6 Y. Through its 2 Te and 4 Se, Y1 shares edges with 4 Ca and 6 Y. Through its 4 Te and 2 Se, Y2 shares edges with 2 Ca and 6 Y, and corners with 6 Ca.", "The formation energy is relative to fcc Ca, hcp Y (ferromagnetic in r²SCAN+rVV10, unlike the real metal; the moments lower that metal by about 40 meV per Y atom), trigonal Te and trigonal Se.", "No moments survive from a start with parallel spins.", "The band gap is direct, at Γ. The conduction bands are as low at the zone-boundary point k = (0.5, 0.5, −0.5), to within 0.01 eV. Here k is in the reciprocal axes of the conventional cell."]}, "run_times": {"relaxation_and_ground_state": ["The learned potential PET-MAD, first guess at the structure, which DFT may not use (7 atoms): 10 s on 4 vCPUs (AMD EPYC).", "r²SCAN+rVV10 single point, 3 runs (7 atoms): from 4 s (32 k-points) to 16 s (48 k-points, spin-polarised) on 4 vCPUs (Intel Xeon), summing to 32 s.", "r²SCAN+rVV10 relaxation (7 atoms, 48 k-points, 6 steps): 10 s on 4 vCPUs (Intel Xeon 6975P-C).", "r²SCAN+rVV10 single point with band energies, 2 runs (7 atoms, 48 k-points): 6 s (bands at 37 k-points) and 12 s (bands at 111 k-points) on 4 vCPUs.", "r²SCAN+rVV10+SOC single point with band energies (7 atoms, 32 k-points, bands at 11 k-points): 15 s on 4 vCPUs (Intel Xeon 6975P-C).", "r²SCAN+rVV10+SOC single point with band energies (7 atoms, 32 k-points, with a search for the band edges over many further k-points): 9 s on 16 vCPUs (AMD EPYC).", "Together these used 8.1 vCPU-minutes."]}}